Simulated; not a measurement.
{"formula": "Sr2AgSn", "space_group": "P4/mmm", "property": "orbital make-up of the electronic states", "method": {"name": "r²SCAN, with Löwdin's projections of the states", "program": "our DFT code", "known_error": "In our tests on 61 crystals, our DFT code and VASP agreed within 0.05 eV on a centre and 1 point on a share nine times in ten, but another choice of orbitals often changes a share by 10 to 60% of itself, and typically moves a centre by 0.1 eV, or by 0.3 for an early metal's d and 0.7 for a metal's p."}, "notes": ["Our DFT code projects the states on free atoms' orbitals, made orthogonal by Löwdin's method, and our own script averages over energy, so counts and shares are approximate.", "A shell's centre is the mean energy of the middle 80% of its filled states, over all its element's atoms, and its marks are the means around their 10% and 90% points. Its count includes its share of the bonds, so a formally empty shell has one too.", "Energies are from the Fermi level, and states are counted down to −12 eV, or −17 for Sn 5s and Sn 5p. A shell may have gaps between its marks, so its centre is a mean and needn't be a level. Weight in a distant band can pull a mark far out, and the centre too.", "Densities of states are of both spins, and are converged to about 5%, except beside narrow peaks and in dips. Those at the Fermi level are averaged over about 0.1 eV, so beside a steep edge they take in its tail.", "The rest of the states lies in shells that aren't named, such as most elements' outer s, or in no orbital, as between the atoms. Most metals' empty p shells aren't projected on, so their neighbours' counts and shares take in part of that weight.", "The empty d shell of Sr is projected on for the shares, and not for the counts.", "The d shell of Sr is wide enough to take in part of the neighbours' states, so its weight at the Fermi level can be too high.", "These states are calculated without spin–orbit coupling, which would split Sn 5p."], "values": {"filled_shells": {"Ag 4d": {"electrons_per_atom": 9.9, "centre_eV": -4.86, "lower_mark_eV": -5.0, "upper_mark_eV": -4.7}, "Sn 5s": {"electrons_per_atom": 1.8, "centre_eV": -6.89, "lower_mark_eV": -7.8, "upper_mark_eV": -4.3}, "Sn 5p": {"electrons_per_atom": 3.6, "centre_eV": -1.52, "lower_mark_eV": -3.0, "upper_mark_eV": -0.5}}, "states_at_the_fermi_level_per_eV_per_atom": 0.4, "mean_states_per_eV_per_atom_in_ranges_from_the_fermi_level": {"−1.5 to 0 eV": 0.53, "−0.3 to 0 eV": 0.38, "0 to 0.3 eV": 0.46, "0 to 1.5 eV": 0.49}, "shares_at_the_fermi_level_percent": {"Sr 4d": 49, "Sn 5p": 26, "Sn 5s": 2, "Ag 4d": 1, "the rest": 22}, "states_at_the_fermi_level_per_eV_per_atom_of_its_element": {"Sr 4d": 0.39, "Ag 4d": 0.013, "Sn 5s": 0.034, "Sn 5p": 0.42}}, "structure": {"cell": {"a": 3.862, "c": 8.362}, "sites": [["Sr", "2g", 0, 0, 0.2417], ["Ag", "1c", 0.5, 0.5, 0], ["Sn", "1d", 0.5, 0.5, 0.5]], "relaxed_in": "r²SCAN", "starting_structure": "a calculated one from the Alexandria database"}, "ground_state": {"method": "r²SCAN", "program": "our DFT code", "energy_above_hull_meV_per_atom": 114, "magnetic_order": "none"}, "notes_on_the_results": {"notes": ["Within 1.5 eV of the Fermi level the density of states, per eV and atom and averaged over about 0.1 eV, is highest (0.71) at the upper end of that range. Within 1.5 eV of the Fermi level it is lowest (0.38) at −0.15 eV.", "The remaining notes are on the crystal's structure and ground state.", "Another structure of this formula, one built by analogy with a form of Ca₂AgSn, in space group Fm-3m, lies 49 meV per atom below the crystal."]}, "run_times": {"this_property": ["Our DFT code, r²SCAN single point with density of states, 2 runs (4 atoms, 405 k-points, 2,312-point k-mesh for the density of states): 38 to 39 s each on 4 vCPUs (Intel Xeon).", "Of these, the runs added for the analysis of the shells (methods run: r²SCAN) used 2.5 vCPU-minutes.", "Of these, the runs added for the analysis of the Fermi level (methods run: r²SCAN) used 2.6 vCPU-minutes.", "A calculation may also rest on runs that weren't added for it."]}}